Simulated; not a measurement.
{"formula": "Ni2PtSi", "space_group": "Fmmm", "property": "band gap", "method": {"name": "HSE06, without phonons or spin–orbit coupling, but for the values that name the coupling", "program": "dft", "known_error": "In our tests HSE06 closed several narrow gaps, of up to 0.3 eV, and an optical one of 0.75 eV. A zero can also be false where the real crystal has a lower symmetry."}, "values": {"band_gap_eV": 0.0, "band_gap_with_spin_orbit_eV": 0.0}, "structure": {"cell": {"a": 7.024, "b": 7.336, "c": 7.393}, "sites": [["Ni", "8f", 0.25, 0.25, 0.25], ["Ni", "8i", 0, 0, 0.2127], ["Pt", "8g", 0.2918, 0, 0], ["Si", "8h", 0, 0.2316, 0]], "relaxed_in": "r²SCAN", "starting_structure": "a calculated one from the Alexandria database"}, "ground_state": {"method": "r²SCAN", "program": "dft", "energy_above_hull_meV_per_atom": 51, "band_gap_eV": 0.0, "band_gap_with_spin_orbit_eV": 0.0, "magnetic_order": "none"}, "notes_on_the_results": {"notes": ["When HSE06 is made self-consistent with spin–orbit coupling, any gap is still under 0.05 eV."]}, "run_times": {"this_property": ["HSE06 single point with band energies (8 atoms, 6×6×6 k-mesh, bands at 7 k-points): 14 s on 16 vCPUs (AMD EPYC).", "HSE06+SOC single point with band energies (8 atoms, 6×6×6 k-mesh, bands at 3 k-points): 6.4 min on 16 vCPUs (Intel Xeon).", "Together these used 1.8 vCPU-hours."]}}